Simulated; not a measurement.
{"formula": "Sc5Al", "space_group": "Cm", "property": "magnetic ground state among collinear orders", "method": {"name": "r²SCAN", "program": "dft", "known_error": "On metals with no moment on V to Ni or in an f shell in our tests, it told rightly whether a magnet has a net moment or is an antiferromagnet in 4 of 7, gave moments to 7 of 18 that have no magnetic order, and made weak magnets' moments several times too large. Its competing phases and elements may have used any of our builds. Put on one zero, their energies agreed within 0.13 meV per atom in nine of ten, but about one magnetic run in fifty ended in another state."}, "notes": ["The moments are spins alone, and a site's is that within a sphere whose radius is about 0.4 of its atom's shortest bond.", "A label such as Sc1 counts that element's sites, in the structure's order.", "r²SCAN can give a metal moments that are too large, or that the real one lacks, and can choose the wrong order."], "caution": "Some of these results are doubtful; see the notes after them.", "structure": {"cell": {"a": 11.676, "b": 3.313, "c": 7.48, "beta": 106.7}, "sites": [["Sc", "2a", 0, 0, 0], ["Sc", "2a", 0.0253, 0, 0.6051], ["Sc", "2a", 0.3051, 0, 0.6938], ["Sc", "2a", 0.3517, 0, 0.2418], ["Sc", "2a", 0.6415, 0, 0.3405], ["Al", "2a", 0.6951, 0, 0.9316]], "relaxed_in": "r²SCAN", "starting_structure": "a calculated one from the Alexandria database"}, "values": {"magnetic_order": "ferromagnetic", "kind_of_order_is_decided_in_this_method": true, "net_moment_μB_per_formula_unit": 1.74, "magnetisation_T": 0.15, "site_moments_μB": {"Sc1": 0.2, "Sc2": 0.3, "Sc3": -0.11, "Sc4": 0.25, "Sc5": 0.38}, "spin_polarisation_at_fermi_level_percent": -4, "list_of_orders": [{"order": "parallel spins", "energy_meV_per_magnetic_atom": 0}, {"order": "no moments", "energy_meV_per_magnetic_atom": 29}]}, "ground_state": {"method": "r²SCAN", "program": "dft", "energy_above_hull_meV_per_atom": 73}, "notes_on_the_results": {"notes": ["By their coarse meshes of k-points, the list's energies can be several meV off.", "The polarisation is averaged over about 0.1 eV, and is negative since it favours the minority spin.", "Another structure of this formula, one from Alexandria in space group Cmmm, lies 12 meV per atom below the crystal.", "This is the lowest state found from nine collinear starts. The list's distances and energies, per magnetic atom, are from rougher runs with fewer k-points, on the structure relaxed from parallel spins. With the two compared states relaxed and with the full k-points, the best other state lies 25 meV per magnetic atom higher. The atoms that count as magnetic here are 4/5 of the Sc."]}}